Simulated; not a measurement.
{"material": "amorphous SiO₂/largely crystalline HfO₂ with an oxide layer of 50% Ag and 50% Lu, at 10.9×10¹⁴ cations/cm²", "family": "thinner and thicker dipole layers between amorphous silica and largely crystalline hafnia", "design": {"dopant": "Lu", "codopant": "Ag", "share": 50, "cations": 12}, "added_cations_1e14_per_cm2": {"Ag": 5.44, "Lu": 5.44}, "method": "Learned potentials made this structure. NEP89 quenched the two films, and PET-MAD relaxed them, and then, with every mass set to 25 u, melted the middle of the stack at 5000 K, held it at 3200 K for 4.5 ps, cooled it to 1400 K in 9 ps and then to 100 K, and relaxed it. r²SCAN at 500 eV (PAW, Γ point, dipole correction) then relaxed it for up to 12 steps, towards 0.12 eV/Å. Atoms tagged 0 stayed where the potentials put them, and those tagged 2 moved as one body. The undoped stacks' and crystalline oxides' values were calculated beforehand in the DFT code, with the same PAW files. A threshold shift is the vacuum step of a blank, which is the same stack with a layer of HfO₂, less this stack's. The blank's layer has as many cations as this one. What HSE06 adds to the blank is taken from a blank with eight. No cell was tested for whether bonds still join the silica to the hafnia.", "check_against_measurements": "At this dose the method failed its check. With La, Al and Y, mean shifts from the blank were 0.37 V off, where predicting no shift gives 0.29, though the three came out in the measured order. From the stack with no layer, which wasn't the check's zero, they were 0.20 V off. The measured values were interpolated or scaled from other doses, and the other elements and quantities are unchecked at this one. No measured shift was compared for Ag. No measured shift was compared for Lu.", "limits": "There is no silicon channel, gate metal or fixed charge, and the layer was put at the interface by hand. The potentials have no explicit long-range electrostatics. PET-MAD's energies favour large dipoles more than r²SCAN's do, so it probably exaggerates differences between layers. The slab's free faces can set its gap. The melt's height is fixed by an assumed volume for each oxide, which the added thickness mostly repeats.", "note": "This is one small glass. Its step scatters from glass to glass by 0.6 to 1.2 V, depending on the layer, so only the mean of many is a prediction. A state's shares are as the DFT code divides it among the atoms, and another division would give other shares.", "zero_of_the_shifts": "The blank only adds HfO₂ to HfO₂, which should shift nothing, yet its vacuum step lies 0.41 ± 0.05 V from that of the stack with no layer, for an unknown cause. So the zero of these shifts is unsure by about that much, and those from the blank were mostly more negative than the measured ones.", "threshold_shift_of_all_cells_V": {"mean": -1.001, "standard_error": 0.092, "cells": 122, "mean_from_the_stack_with_no_layer": -0.573}, "r2SCAN": {"vacuum_step_hafnia_less_silica_eV": -0.66, "slab_gap_eV": 1.866, "highest_filled_state_shares": {"Si": 0.02, "O": 0.55, "Hf": 0.0, "Lu": 0.02, "Ag": 0.41}, "lowest_empty_state_shares": {"Si": 0.01, "O": 0.36, "Hf": 0.03, "Lu": 0.01, "Ag": 0.59}, "threshold_shift_V": -0.963, "largest_force_left_eV_per_angstrom": 0.117, "dopants": {"Ag": {"effective_coordination_number": 2.91, "oxygen_bond_angstrom": 2.289, "share_of_its_oxygens_on_Si": 0.65, "share_of_its_oxygens_on_Hf": 0.4}, "Lu": {"effective_coordination_number": 5.23, "oxygen_bond_angstrom": 2.201, "share_of_its_oxygens_on_Si": 0.48, "share_of_its_oxygens_on_Hf": 0.61}}, "Si_O_Si_bridges": 39, "oxygens_on_one_Si": 18, "O_O_bonds": 0}, "structure_from_the_learned_potentials": {"cell_angstrom": [10.5, 10.5, 30.0], "elements": "Si Si O O O O Si Si O Si Si Si O O Si O O O O O Si Si Si O Si Si O O Si Si O Si O O O O O Si Si O O O O O O O O O O O Si O Si O O O Si O O O Si O O O O O O O O Si Si O O O O O Hf Hf Hf O O O Hf O O O O O Hf O Hf O Hf O O O O Hf O O Hf O Hf Hf Hf O O Hf Hf O Hf O O O O O Hf O O O O O Hf Hf Hf O Hf O Hf O O O O O O Hf O O O O O Hf O Hf Lu O Ag Lu Lu O O O O Lu O O Ag Ag Ag O O Lu O O Ag Ag Lu O", "tags": "111011101000100000101010100111110001000011100110010010100101111001100101112111111212122221212121122212221112112222121112212121122211112222221121111111111111111111111111", "positions_angstrom": [[1.892, 0.163, 12.58], [8.069, 1.115, 9.397], [1.719, 5.668, 9.654], [2.651, 1.291, 7.406], [1.786, 6.51, 12.318], [7.238, 7.13, 12.879], [3.335, 6.592, 11.944], [8.625, 1.405, 6.296], [8.614, 2.011, 15.561], [2.862, 2.906, 7.336], [1.826, 6.92, 8.689], [10.411, 3.842, 6.247], [4.089, 6.449, 16.633], [6.499, 3.457, 7.57], [7.624, 4.631, 7.614], [4.256, 3.054, 6.415], [7.015, 5.874, 6.79], [8.949, 10.359, 5.874], [4.16, 6.372, 13.36], [7.37, 8.236, 5.748], [9.233, 0.136, 12.064], [3.783, 0.12, 7.443], [2.63, 4.396, 10.125], [3.461, 9.398, 6.412], [8.297, 7.63, 11.698], [7.291, 8.768, 8.954], [8.755, 1.414, 7.94], [1.804, 4.193, 14.013], [8.757, 2.482, 13.972], [7.74, 3.917, 10.513], [8.426, 1.069, 13.156], [7.511, 7.58, 14.48], [2.096, 7.242, 5.543], [6.136, 8.044, 8.064], [7.091, 1.838, 5.81], [1.693, 3.594, 11.094], [9.135, 4.276, 7.159], [0.604, 6.722, 6.03], [6.324, 7.329, 6.601], [3.176, 3.6, 8.795], [2.527, 10.307, 11.144], [2.535, 9.671, 13.722], [7.301, 2.408, 9.961], [7.843, 4.937, 9.178], [9.776, 2.42, 5.665], [7.45, 7.882, 10.299], [1.696, 8.352, 9.463], [1.421, 3.504, 6.83], [3.222, 7.095, 7.866], [9.183, 3.801, 11.14], [3.409, 7.758, 6.388], [8.639, 8.682, 7.995], [7.958, 5.598, 19.96], [4.869, 7.239, 5.879], [3.745, 7.95, 11.007], [10.0, 7.893, 5.765], [8.78, 8.806, 6.347], [0.281, 10.485, 12.53], [7.026, 10.352, 9.202], [6.559, 4.544, 11.414], [1.322, 2.644, 14.088], [7.819, 3.724, 13.787], [1.252, 1.959, 15.529], [5.224, 0.85, 7.219], [3.758, 9.966, 8.904], [10.289, 2.872, 13.511], [3.784, 5.276, 10.972], [0.204, 5.249, 5.41], [0.657, 6.54, 7.648], [2.979, 9.143, 10.113], [5.748, 2.313, 6.698], [9.149, 0.642, 10.533], [3.691, 2.386, 20.457], [3.79, 10.15, 20.368], [7.964, 2.625, 24.585], [8.628, 9.153, 12.195], [9.9, 0.269, 18.158], [0.453, 4.379, 20.492], [4.432, 8.047, 20.285], [1.532, 4.63, 18.82], [3.137, 8.143, 18.753], [2.714, 6.13, 24.578], [0.078, 7.983, 20.387], [10.405, 2.628, 24.528], [2.992, 3.88, 16.644], [7.966, 6.124, 24.58], [2.707, 9.629, 24.582], [10.359, 7.88, 22.571], [9.11, 7.877, 24.157], [10.249, 9.468, 16.782], [6.523, 9.625, 23.057], [6.267, 2.715, 20.867], [9.111, 0.874, 24.16], [1.01, 6.227, 20.994], [7.636, 4.372, 22.768], [6.694, 6.362, 15.184], [9.618, 2.312, 18.114], [3.857, 0.876, 24.158], [5.109, 0.875, 22.573], [7.638, 0.872, 22.772], [2.178, 0.906, 20.381], [5.11, 7.874, 22.571], [3.857, 7.878, 24.155], [3.86, 4.377, 24.159], [4.813, 4.27, 20.416], [1.601, 6.392, 16.232], [9.944, 4.694, 16.608], [1.274, 6.13, 23.052], [4.865, 3.011, 16.803], [6.552, 5.637, 20.782], [6.524, 6.124, 23.056], [7.637, 7.876, 22.769], [5.109, 4.375, 22.574], [10.361, 0.876, 22.572], [3.843, 6.104, 20.346], [10.406, 6.129, 24.525], [3.151, 5.302, 15.073], [1.374, 0.988, 18.546], [1.087, 2.556, 20.956], [2.387, 7.88, 22.763], [2.388, 0.879, 22.766], [6.363, 9.681, 20.609], [6.522, 2.622, 23.058], [7.556, 8.759, 19.018], [1.271, 9.629, 23.052], [7.786, 10.469, 17.832], [5.336, 1.049, 20.228], [10.401, 9.629, 24.527], [1.274, 2.628, 23.054], [2.712, 2.629, 24.583], [5.805, 7.689, 18.916], [9.092, 7.538, 14.787], [6.612, 3.88, 16.527], [5.459, 1.358, 15.66], [5.148, 9.625, 24.525], [9.11, 4.373, 24.155], [5.154, 2.625, 24.531], [5.156, 6.129, 24.531], [7.959, 9.625, 24.59], [2.388, 4.378, 22.768], [7.742, 5.146, 18.41], [8.459, 3.612, 17.143], [10.36, 4.374, 22.569], [2.447, 6.379, 18.061], [1.096, 3.138, 17.286], [9.053, 4.482, 20.312], [3.622, 10.077, 17.621], [9.949, 7.033, 16.7], [6.182, 4.965, 13.477], [7.949, 7.619, 17.436], [0.6, 7.281, 18.582], [4.983, 4.369, 18.459], [4.702, 4.104, 14.815], [7.232, 0.306, 15.79], [8.599, 7.129, 20.1], [1.236, 9.593, 20.914], [4.568, 8.24, 15.297], [3.915, 0.359, 14.805], [1.274, 9.669, 15.431], [5.026, 1.452, 18.279], [9.531, 6.654, 11.628], [6.157, 6.127, 17.293], [6.789, 8.996, 14.819], [9.407, 9.544, 19.647], [5.668, 6.11, 9.859], [0.368, 7.732, 13.469], [0.238, 4.814, 12.024], [2.189, 1.682, 13.08]]}, "structure_after_r2SCAN": {"cell_angstrom": [10.5, 10.5, 30.0], "elements": "Si Si O O O O Si Si O Si Si Si O O Si O O O O O Si Si Si O Si Si O O Si Si O Si O O O O O Si Si O O O O O O O O O O O Si O Si O O O Si O O O Si O O O O O O O O Si Si O O O O O Hf Hf Hf O O O Hf O O O O O Hf O Hf O Hf O O O O Hf O O Hf O Hf Hf Hf O O Hf Hf O Hf O O O O O Hf O O O O O Hf Hf Hf O Hf O Hf O O O O O O Hf O O O O O Hf O Hf Lu O Ag Lu Lu O O O O Lu O O Ag Ag Ag O O Lu O O Ag Ag Lu O", "tags": "111011101000100000101010100111110001000011100110010010100101111001100101112111111212122221212121122212221112112222121112212121122211112222221121111111111111111111111111", "positions_angstrom": [[2.006, 0.223, 12.504], [8.086, 1.106, 9.395], [1.725, 5.658, 9.645], [2.651, 1.291, 7.406], [1.886, 6.519, 12.268], [7.407, 7.166, 12.817], [3.434, 6.617, 11.897], [8.625, 1.405, 6.296], [8.864, 2.094, 15.456], [2.862, 2.906, 7.336], [1.826, 6.92, 8.689], [10.411, 3.842, 6.247], [4.366, 6.472, 16.557], [6.499, 3.457, 7.57], [7.624, 4.631, 7.614], [4.256, 3.054, 6.415], [7.015, 5.874, 6.79], [8.949, 10.359, 5.874], [4.297, 6.412, 13.28], [7.37, 8.236, 5.748], [9.354, 0.181, 12.016], [3.783, 0.12, 7.443], [2.673, 4.412, 10.12], [3.461, 9.398, 6.412], [8.421, 7.68, 11.621], [7.291, 8.768, 8.954], [8.755, 1.414, 7.94], [2.005, 4.226, 13.973], [8.967, 2.559, 13.877], [7.793, 3.898, 10.491], [8.554, 1.132, 13.106], [7.728, 7.641, 14.4], [2.096, 7.242, 5.543], [6.136, 8.044, 8.064], [7.091, 1.838, 5.81], [1.767, 3.615, 11.117], [9.135, 4.276, 7.159], [0.604, 6.722, 6.03], [6.324, 7.329, 6.601], [3.176, 3.6, 8.795], [2.516, 10.355, 11.034], [2.76, 9.699, 13.532], [7.318, 2.395, 9.962], [7.843, 4.937, 9.178], [9.776, 2.42, 5.665], [7.476, 7.889, 10.288], [1.688, 8.347, 9.462], [1.421, 3.504, 6.83], [3.222, 7.095, 7.866], [9.267, 3.79, 11.046], [3.409, 7.758, 6.388], [8.639, 8.682, 7.995], [8.28, 5.7, 19.81], [4.869, 7.239, 5.879], [3.793, 7.985, 10.967], [10.0, 7.893, 5.765], [8.78, 8.806, 6.347], [0.389, 10.561, 12.526], [7.026, 10.352, 9.202], [6.624, 4.522, 11.396], [1.511, 2.688, 13.999], [8.1, 3.851, 13.683], [1.41, 1.986, 15.429], [5.224, 0.85, 7.219], [3.758, 9.966, 8.904], [10.491, 2.904, 13.384], [3.848, 5.316, 10.896], [0.204, 5.249, 5.41], [0.657, 6.54, 7.648], [2.981, 9.141, 10.086], [5.748, 2.313, 6.698], [9.224, 0.665, 10.481], [4.053, 2.486, 20.246], [4.144, 10.275, 20.189], [8.309, 2.746, 24.394], [8.753, 9.199, 12.128], [10.229, 0.334, 17.957], [0.777, 4.494, 20.327], [4.766, 8.194, 20.089], [1.857, 4.719, 18.664], [3.446, 8.31, 18.593], [3.059, 6.251, 24.388], [0.4, 8.1, 20.221], [10.751, 2.749, 24.337], [3.283, 3.852, 16.515], [8.311, 6.245, 24.39], [3.052, 9.75, 24.392], [10.704, 8.002, 22.381], [9.456, 7.998, 23.967], [10.621, 9.474, 16.637], [6.869, 9.746, 22.867], [6.606, 2.837, 20.678], [9.456, 0.995, 23.969], [1.353, 6.341, 20.809], [7.982, 4.493, 22.578], [6.904, 6.443, 15.11], [9.893, 2.366, 18.0], [4.203, 0.997, 23.967], [5.455, 0.996, 22.383], [7.984, 0.994, 22.581], [2.512, 1.011, 20.201], [5.455, 7.995, 22.38], [4.203, 7.999, 23.964], [4.205, 4.498, 23.969], [5.124, 4.352, 20.232], [1.904, 6.437, 16.123], [10.236, 4.742, 16.482], [1.619, 6.251, 22.861], [5.184, 3.078, 16.627], [6.864, 5.772, 20.611], [6.869, 6.245, 22.866], [7.983, 7.997, 22.579], [5.455, 4.496, 22.384], [10.706, 0.997, 22.382], [4.149, 6.222, 20.032], [10.752, 6.25, 24.334], [3.359, 5.327, 15.001], [1.696, 1.103, 18.374], [1.458, 2.681, 20.77], [2.733, 8.001, 22.573], [2.734, 1.0, 22.576], [6.71, 9.778, 20.43], [6.868, 2.743, 22.867], [7.894, 8.838, 18.824], [1.616, 9.75, 22.862], [8.144, 10.51, 17.611], [5.707, 1.148, 20.043], [10.747, 9.75, 24.337], [1.62, 2.749, 22.864], [3.058, 2.75, 24.393], [6.112, 7.837, 18.702], [9.316, 7.579, 14.657], [6.924, 3.951, 16.348], [5.699, 1.421, 15.444], [5.494, 9.746, 24.335], [9.456, 4.494, 23.965], [5.5, 2.746, 24.341], [5.502, 6.25, 24.34], [8.304, 9.746, 24.4], [2.734, 4.499, 22.578], [8.029, 5.199, 18.287], [8.754, 3.682, 17.034], [10.706, 4.495, 22.379], [2.78, 6.498, 18.0], [1.394, 3.172, 17.196], [9.377, 4.589, 20.167], [3.997, 10.186, 17.387], [10.294, 7.114, 16.546], [6.394, 5.037, 13.434], [8.284, 7.652, 17.298], [0.918, 7.379, 18.435], [5.32, 4.409, 18.294], [4.942, 4.143, 14.703], [7.482, 0.39, 15.611], [8.928, 7.224, 19.939], [1.583, 9.703, 20.727], [4.761, 8.31, 15.281], [4.198, 0.393, 14.55], [1.704, 9.643, 15.357], [5.43, 1.5, 18.089], [9.654, 6.718, 11.485], [6.443, 6.187, 17.192], [7.014, 9.055, 14.724], [9.746, 9.644, 19.457], [5.731, 6.092, 9.826], [0.595, 7.87, 13.378], [0.282, 4.863, 11.963], [2.376, 1.72, 12.999]]}, "run_times": ["melt and quench of 2 cells with the learned potential PET-MAD, 64 runs (168 atoms): 2,308 to 5,326 s each on 4 vCPUs (AMD EPYC, Intel Xeon).", "r²SCAN relaxation, 125 runs (168 atoms): 147 to 1,434 s each on 16 vCPUs (AMD EPYC, Intel Xeon).", "HSE06 single point, 4 runs (168 atoms): 546 to 1,213 s each on 16 vCPUs (AMD EPYC, Intel Xeon)."]}